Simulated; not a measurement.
{"formula": "Cs3Fe2F9", "space_group": "P6_3/mmc", "property": "relaxed structure and formation energy", "method": {"name": "r²SCAN+U (U = 2.5 eV on Fe)", "program": "dft", "known_error": "On oxides and halides with a U in our tests, it missed measured formation enthalpies by 0.03 eV per atom and volumes by 1% on average. Its competing phases and elements may have used any of our builds. Put on one zero, their energies agreed within 0.13 meV per atom in nine of ten, but about one magnetic run in fifty ended in another state."}, "notes": ["A learned potential took the relaxation's first steps, and DFT finished it. No distortion of lower symmetry was looked for, except any that an order of spins or orbitals brings, so the crystal may be unstable against one.", "The hull is built from a list of measured and predicted phases of these elements, in the same method. Most of those were relaxed by a learned potential and then loosely by DFT, which in a few left the potential's cell as it was.", "The energies of the metals with a U, and of O₂, F₂ and Cl₂, each have a shift that is fitted to measured formation enthalpies.", "In our tests on fluorides of Cr and Co, the method favoured the metal's higher valence by about 0.2 eV per metal atom, which bears on the energy above the hull.", "A label such as Cs1 counts that element's sites, in the structure's order.", "The crystal's relaxation began in space group P-62c with 28 atoms in the primitive cell, and ended within 0.03 Å of the higher symmetry of space group P6_3/mmc.", "The formation energy is relative to bcc Cs, Fe's fitted energy and F₂'s fitted energy.", "In our tests on five chlorides and bromides, the gap in r²SCAN with a U was up to 1.5 eV too narrow. We have tested no fluoride, whose gap may be several eV too narrow.", "r²SCAN+U can choose the wrong magnetic order, or give one to a crystal that really has none."], "caution": "Some of these results are doubtful; see the notes after them.", "values": {"formation_energy_eV_per_atom": -2.887, "energy_above_hull_meV_per_atom": 0, "band_gap_eV": 3.97, "gap_is_direct": true, "least_direct_gap_eV": 3.97, "density_g_per_cm3": 4.41, "volume_Å3_per_atom": 18.35, "magnetic_order": "antiferromagnetic", "kind_of_order_is_decided_in_this_method": false, "net_moment_μB_per_formula_unit": 0.0, "dimensions_of_bonding": 3, "is_polar": false, "nearest_neighbours_Å": {"Fe–F": 1.87, "Cs–F": 3.06}, "neighbours": {"Cs1": "12 F (6 at 3.06 and 6 at 3.19 Å) [distorted CsF₁₂ anticuboctahedron]", "Cs2": "12 F (3 at 3.12, 6 at 3.19 and 3 at 3.46 Å) [CsF₁₂ anticuboctahedron]", "Fe": "6 F (3 at 1.87 and 3 at 2.06 Å) [FeF₆ octahedron, uneven bonds, angles 76 to 100°]", "F1": "2 Fe at 2.06 Å (90° apart) and 4 Cs (2 at 3.19 and 2 at 3.46 Å)", "F2": "1 Fe at 1.87 Å and 4 Cs (1 at 3.06, 1 at 3.12 and 2 at 3.19 Å)"}, "shortest_distances_of_other_pairs_Å": {"Fe–Fe": 2.91, "Cs–Fe": 3.86}, "lowest_mixture_of_other_formulas": [{"formula": "Cs2FeF5", "space_group": "Pnma", "share_of_atoms": 0.571, "formation_energy_eV_per_atom": -2.917, "structure_is_from": "the Materials Project"}, {"formula": "CsFeF4", "space_group": "P4/nmm", "share_of_atoms": 0.429, "formation_energy_eV_per_atom": -2.847, "structure_is_from": "the Materials Project"}], "energy_above_that_mixture_meV_per_atom": 0}, "measured": ["Measured at an unlisted temperature: a = 6.347 Å and c = 14.805 Å (Dance et al., Journal of Solid State Chemistry 63, 446, 1986; COD 1529789). The relaxed volume is 0.6% smaller. In the measured cell, the relaxed fractional coordinates put every atom within 0.03 Å of its measured place.", "Measured: volume 18.45 Å³/atom (diffraction)."], "structure": {"cell": {"a": 6.34, "c": 14.755}, "sites": [["Cs", "2c", "1/3", "2/3", 0.25], ["Cs", "4f", "1/3", "2/3", 0.5687], ["Fe", "4e", 0, 0, 0.1513], ["F", "6h", 0.867, 0.734, 0.25], ["F", "12k", 0.151, 0.302, 0.093]], "relaxed_in": "r²SCAN+U (U = 2.5 eV on Fe)", "before_relaxation": {"source": "a calculated one from the Materials Project", "space_group": "P-62c", "cell": {"a": 6.437, "c": 15.438}, "sites": [["Cs", "2c", "1/3", "2/3", 0.25], ["Cs", "4f", "1/3", "2/3", 0.5648], ["Fe", "4e", 0, 0, 0.1554], ["F", "6h", 0.2647, 0.129, 0.25], ["F", "12i", 0.1384, 0.8389, 0.0975]]}}, "notes_on_the_results": {"notes": ["Through its 6 F, Fe shares a face with 1 Fe. That count leaves out Cs.", "No other structure of this formula was found to lie lower.", "The relaxed crystal is itself among the listed phases, one from the Materials Project, and the Materials Project or the COD lists a sample in its space group.", "The magnetic order is undecided, since the lowest states are too close to rank with confidence.", "Occupations of the d shells' natural orbitals, out of 1 for each spin, with U = 2.5 eV on Fe: Fe, majority 1.00, 0.99 × 4 and minority 0.20 × 2, 0.09 × 3.", "The band gap is direct, at A. The valence bands are as high at L, to within 0.01 eV. The conduction bands are as low at Γ, to within 0.01 eV."]}, "run_times": {"relaxation_and_ground_state": ["The learned potential PET-OMat, first guess at the structure, which DFT may not use (28 atoms): 7 s on 4 vCPUs (AMD EPYC).", "r²SCAN+U single point, 9 runs (28 atoms, 32 k-points): from 14 s (light settings) to 45 s (spin-polarised) on 4 vCPUs (AMD EPYC), summing to 4.2 min.", "r²SCAN+U single point, 7 runs (spin-polarised): from 13 s (28 atoms, 108 k-points) to 52 s (56 atoms, 40 k-points) on 16 vCPUs (AMD EPYC), summing to 3.0 min.", "r²SCAN+U relaxation, 5 runs (spin-polarised): from 32 s (28 atoms, 32 k-points, 8 steps) to 47 s (56 atoms, 12 k-points, 6 steps) on 16 vCPUs (AMD EPYC), summing to 3.2 min.", "r²SCAN+U single point with band energies, 2 runs (28 atoms, 108 k-points, spin-polarised): 46 s (bands at 42 k-points) and 48 s (bands at 41 k-points) on 16 vCPUs (AMD EPYC).", "Together these used 2.4 vCPU-hours."]}}